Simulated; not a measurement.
{"formula": "Sr6ZnNb2O12", "space_group": "C2/m", "property": "large polarons", "method": {"name": "r²SCAN, by Fröhlich's model and Feynman's solution of it, from the band masses, the Born charges and the vibrations at Γ", "program": "dft", "known_error": "In our tests on six simple semiconductors and halides, the electrons' coupling lay within 20% of the value that follows from measurements in five (listed by Devreese, arXiv:cond-mat/0004497) and was half of it in CuCl (whose measured phonon we took from memory), and holes, edges of d or f bands and compounds of Pb, Bi or Po weren't tested."}, "notes": ["Masses are in electron masses, at the polar phonons' energy from each band edge, and α is the Fröhlich coupling. The model leaves out short-range forces, which can trap a carrier whatever its α.", "The remaining notes are on the crystal's structure and ground state.", "The gap in r²SCAN is typically 20 to 30% too narrow, by our tests."], "caution": "Some of these results are doubtful; see the notes after them.", "values": {"electron_frohlich_coupling": null, "electron_polaron_binding_meV": null, "electron_polaron_mass_m_e": null, "hole_frohlich_coupling": null, "hole_polaron_binding_meV": null, "hole_polaron_mass_m_e": null, "mean_longitudinal_polar_phonon_meV": null}, "structure": {"cell": {"a": 16.893, "b": 5.642, "c": 6.949, "beta": 113.91}, "sites": [["Sr", "4i", 0.1093, 0, 0.7089], ["Sr", "4i", 0.2039, 0, 0.2942], ["Sr", "4i", 0.4505, 0, 0.7092], ["Zn", "2a", 0, 0, 0], ["Nb", "4i", 0.3358, 0, 0.0017], ["O", "4e", 0.25, 0.25, 0], ["O", "4i", 0.0574, 0, 0.3376], ["O", "4i", 0.2807, 0, 0.6826], ["O", "4i", 0.3864, 0, 0.317], ["O", "8j", 0.086, 0.2566, 0.0009]], "relaxed_in": "r²SCAN", "starting_structure": "a guess, made by putting other elements into another crystal's structure, and relaxing or resizing it with learned potentials"}, "ground_state": {"method": "r²SCAN", "program": "dft", "energy_above_hull_meV_per_atom": 0, "magnetic_order": "none"}, "notes_on_the_results": {"notes": ["A vibration at Γ is imaginary, at 38i cm⁻¹, so the crystal would distort. That vibration's kinetic energy is 51% Sr and 49% O.", "ε∞ is 4.11. What follows is for the undistorted crystal, and leaves out any vibration that stays imaginary with the long wave's own field. By the others, 1/ε∞ − 1/ε₀, as a mean over directions, is 0.216. The longitudinal polar modes that screen most lie between 28 and 93 meV. One mean stands for them only roughly. Of all this, only ε∞ counts as a value.", "Electrons: the conductivity mass is 1.1, and α uses ⟨√m⟩² = 1.5. Summed over the polar modes, α is 4.13, and with a mean phonon of 60 meV the length √(ħ/2mω) is 6.5 Å. The polaron is bound by 261 meV, and its mass is 8.0. With the band's anisotropy, the coupling is taken to add to the polaron's mass as α = 6.05 would in a round band. By direction and band, the masses run from about 0.59 to 22 or more, so one mass stands for them only roughly. The polaron's mass is unsure, since at so strong a coupling it rises steeply with any error in α, and the carrier may trap itself. None of these numbers for the electrons counts as a value, since the crystal would distort.", "Holes: the conductivity mass is 2.1, and α uses ⟨√m⟩² = 2.2. Summed over the polar modes, α is 5.10, and with a mean phonon of 59 meV the length √(ħ/2mω) is 5.4 Å. The polaron is bound by 323 meV, and its mass is 10. So heavy a carrier, with so short a length, may really be a small polaron, which this model doesn't describe. Another valley, 0.06 eV further from the gap, is left out. None of these numbers for the holes counts as a value, since the crystal would distort."]}, "run_times": {"this_property": ["r²SCAN DFPT Γ-point phonons, permittivity and Born charges with their ground state (21 atoms, 48 k-points, further k-points of its own for the field's response): 1.9 min on 16 vCPUs (Intel Xeon).", "r²SCAN single point with band energies, 2 runs (21 atoms, 32 k-points, bands at 105 k-points): 18 to 26 s each on 16 vCPUs (Intel Xeon).", "r²SCAN single point with band energies, 5 runs (21 atoms, 32 k-points): from 18 s (bands at 15 k-points) to 25 s (bands at 20 k-points) on 4 vCPUs (Intel Xeon), summing to 1.8 min.", "Together these used 50 vCPU-minutes."]}}